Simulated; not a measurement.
{"formula": "KPdPaTe3", "space_group": "Cmcm", "property": "refractive index and optical absorption", "method": {"name": "r²SCAN+rVV10 by independent particles, moved to HSE06's gap, without excitons, local fields, phonons or spin–orbit coupling", "program": "dft", "known_error": "In our tests on 54 crystals with direct gaps over 1.2 eV, it missed the refractive index measured below the gap by 3% on average, while Abbe numbers were about a quarter too high, and absorption near the edge was often only half the measured."}, "notes": ["The onsets share the error of HSE06's gap. In our three tests on gaps that end in an empty f level, HSE06 without spin–orbit coupling lay 0 to 1.1 eV above the measured optical gap.", "Coordinates of k are in the reciprocal axes of the conventional cell.", "The remaining notes are on the crystal's structure and ground state.", "Few compounds of Pa have been made, so a missing competing phase is likelier than usual.", "The ground state's two gaps alone don't show whether spin–orbit coupling has inverted the bands.", "Without spin–orbit coupling, a narrow gap in r²SCAN+rVV10 of a compound of Sb, Te, Hg or Tl can be too wide as well as too narrow.", "With spin–orbit coupling a gap in r²SCAN+rVV10 is usually too narrow, unless the bands are inverted, so it needn't be nearer the real one than the gap without."], "caution": "Some of these results are doubtful; see the notes after them.", "structure": {"cell": {"a": 4.3, "b": 15.458, "c": 11.052}, "sites": [["K", "4c", 0, 0.2476, 0.25], ["Pd", "4c", 0, 0.5305, 0.25], ["Pa", "4a", 0, 0, 0], ["Te", "4c", 0, 0.9255, 0.25], ["Te", "8f", 0, 0.3663, 0.5541]], "relaxed_in": "r²SCAN+rVV10", "starting_structure": "a calculated one from the Alexandria database"}, "values": {"refractive_index_at_long_wavelengths": 3.15, "electronic_permittivity": 9.9, "refractive_index_at_589_nm": 3.53, "refractive_index_at_589_nm_by_polarisation": {"along a": 3.64, "along b": 3.17, "along c": 3.84}, "birefringence_at_long_wavelengths": 0.678, "birefringence_at_589_nm": 0.672, "abbe_number": null, "onset_of_direct_absorption_at_1_per_μm_eV": 1.44, "onset_above_band_gap_eV": 0.4, "onset_of_direct_absorption_at_10_per_μm_eV": 1.77, "direct_absorption_at_589_nm_per_μm": 30, "efficiency_of_an_ideal_solar_cell_0.5_μm_thick_by_direct_absorption_percent": 22.2}, "ground_state": {"method": "r²SCAN+rVV10", "program": "dft", "energy_above_hull_meV_per_atom": 0, "magnetic_order": "none"}, "notes_on_the_results": {"notes": ["Every transition is moved up by 0.61 eV, which makes the least direct gap 1.22 eV, as in HSE06. The band gap in HSE06 is 1.04 eV, and without phonons nothing is absorbed between the two.", "The transition across r²SCAN+rVV10's least direct gap, at the zone-boundary point k = (0, 1, 0), is forbidden or nearly so: its Kane energy 2|p|²/m is under 0.01 eV. The first transition at that point whose mean Kane energy is 1 eV or more lies 1.91 eV higher.", "Some polarisation reaches 1 per μm at 1.38 eV, and at 1.51 eV all of them do, a spread of 0.13 eV. By axis, it is first reached at 1.38 eV along a, 1.51 eV along b and 1.48 eV along c.", "Up to 8 eV, the mean ε₂, smoothed by 0.1 eV, has peaks of 10 at 2.0 eV, 8.7 at 3.1 eV, 8.8 at 3.7 eV and 8.1 at 6.2 eV.", "Light of 589 nm lies above the direct gap, so the index there is the real part of a complex one, which we haven't tested and which can change fast with the wavelength. The mean index doesn't rise from 656 nm to 486, where it is 4.06 and 2.94, so it has no Abbe number.", "Sunlight (AM1.5G) offers 46.3 mA/cm² above the band gap of 1.04 eV, of which a film 500 nm thick on a mirror, with no reflection at its front, absorbs 32.9 by direct transitions. With only the radiative loss of a perfect absorber with that gap, a film's efficiency would be 22.2%. That is as uncertain as the absorption near the edge.", "The shift exceeds the gap that it corrects, so the strength of the absorption near the edge is uncertain. If p, d or f levels of Pa and Te form a band edge, spin–orbit coupling mixes them, which can brighten a weak or forbidden transition, though not one that parity forbids, and can shrink the spread between polarisations. r²SCAN+rVV10 misplaces the f levels of Pa, so the transitions from or to them are unreliable.", "Spin–orbit coupling, which is left out, narrows the least direct gap by 0.13 eV, and may move the onsets by as much."]}, "run_times": {"this_property": ["HSE06 single point with band energies (12 atoms, 60 k-points, bands at 3 k-points): 6.3 min on 16 vCPUs (Intel Xeon).", "r²SCAN+rVV10 single point with independent-particle optics (12 atoms, 120 k-points, 60-point k-mesh for the optics, 187 bands, k·p interpolation between the k-points): 4.2 min on 4 vCPUs (Intel Xeon).", "r²SCAN+rVV10 single point with independent-particle optics (12 atoms, 120 k-points, 1 k-point for the optics, 54 empty bands): 2.1 min on 4 vCPUs (Intel Xeon).", "Together these used 2.1 vCPU-hours."]}}